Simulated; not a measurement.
{"formula": "Ca2NH", "space_group": "Fd-3m", "property": "band gap under pressure", "method": {"name": "r²SCAN, from cells of slightly less and more volume with the shape and atoms relaxed, at 0 K", "program": "dft", "known_error": "In our tests of r²SCAN on nine mostly stiff crystals without moments, the gap's dE/d ln V was on average 1.0 eV from the measured one and its dE/dP 7 meV per GPa, though a soft crystal's error per GPa can be many times that."}, "notes": ["The remaining notes are on the crystal's structure and ground state.", "The gap in r²SCAN is typically 20 to 30% too narrow, by our tests."], "caution": "Some of these results are doubtful; see the notes after them.", "structure": {"origin_choice": 2, "cell": {"a": 10.061}, "sites": [["Ca", "32e", 0.238, 0.238, 0.238], ["N", "16c", 0, 0, 0], ["H", "16d", 0.5, 0.5, 0.5]], "relaxed_in": "r²SCAN", "starting_structure": "a measured one, of the deuterated compound, from the Crystallography Open Database"}, "values": {"gap_slope_with_pressure_meV_per_GPa": 5.6, "gap_slope_with_log_volume_eV": -0.33, "least_direct_gap_slope_with_log_volume_eV": -0.49, "hydrostatic_bulk_modulus_GPa": 59.0}, "ground_state": {"method": "r²SCAN", "program": "dft", "energy_above_hull_meV_per_atom": 0, "band_gap_eV": 1.92, "magnetic_order": "none"}, "notes_on_the_results": {"notes": ["With 2% less and more volume (steps of 0.02 in ln V), and the shape and atoms relaxed, the pressure changes by +1.22 and −1.14 GPa, which is a bulk modulus of 59.0 GPa.", "The r²SCAN gap changes by +8 meV when squeezed and by −5 meV when stretched, so dE/d ln V is −0.33 eV and dE/dP is 5.6 meV per GPa.", "The least direct gap changes by +11 meV when squeezed and by −8 meV when stretched, so its dE/d ln V is −0.49 eV and its dE/dP is 8.4 meV per GPa.", "A slope of under 1 eV in the volume is within the method's error, so even its sign is unsure."]}, "run_times": {"this_property": ["r²SCAN relaxation in a fixed cell, 3 runs (16 atoms, 6×6×6 k-mesh): from 7 s (1 step) to 9 s (3 steps) on 16 vCPUs (AMD EPYC), summing to 23 s.", "r²SCAN single point with band energies, 3 runs (16 atoms, 4×4×4 k-mesh, bands at 8 k-points): 6 to 7 s each on 4 vCPUs (AMD EPYC), summing to 19 s.", "Together these used 7.4 vCPU-minutes."]}}